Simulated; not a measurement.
{"formula": "MnIr2Al8", "space_group": "Immm", "property": "altermagnetism and spin splitting", "method": {"name": "r²SCAN", "program": "dft", "known_error": "Its classing of a given order agreed with a second analysis for all 137 antiferromagnets in our tests, so it is as sure as the calculated order and structure."}, "notes": ["The values leave out spin–orbit coupling.", "The remaining notes are on the crystal's structure and ground state.", "r²SCAN can give a metal moments that are too large, or that the real one lacks, and can choose the wrong order."], "values": {"is_altermagnet": false, "largest_spin_moment_within_a_sphere_μB": 2.58}, "structure": {"cell": {"a": 3.983, "b": 7.363, "c": 11.132}, "sites": [["Mn", "2a", 0, 0, 0], ["Ir", "4i", 0, 0, 0.3026], ["Al", "4h", 0, 0.1881, 0.5], ["Al", "4j", 0.5, 0, 0.148], ["Al", "8l", 0, 0.2768, 0.1585]], "relaxed_in": "r²SCAN", "starting_structure": "a calculated one from the Alexandria database"}, "ground_state": {"method": "r²SCAN", "program": "dft", "energy_above_hull_meV_per_atom": 29, "magnetic_order": "antiferromagnetic"}, "notes_on_the_results": {"notes": ["In the calculated order, spins are parallel out to 3.98 Å, and opposed in half of the Mn–Mn pairs at 6.96 Å and in all at 7.36 Å. The real crystal's pattern can be another.", "It isn't an altermagnet, since a translation takes one spin's atoms to the other's, which makes the two spins' bands the same at every k-point. None of the orders that were searched is one."]}}